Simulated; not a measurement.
{"formula": "Ba6Sb2AsN", "space_group": "P2_1/c", "property": "relaxed structure and formation energy", "method": {"name": "r²SCAN+rVV10", "program": "dft"}, "notes": ["A learned potential took the relaxation's first steps, and DFT finished it. No distortion of lower symmetry was looked for, except any that an order of spins or orbitals brings, so the crystal may be unstable against one.", "The values with spin–orbit coupling rest on a further run, with no atom moved. All the others leave it out.", "The hull is built from a list of measured and predicted phases of these elements, in the same method. Most of those were relaxed by a learned potential and then loosely by DFT, which in a few left the potential's cell as it was.", "A label such as Ba1 counts that element's sites, in the structure's order.", "The formation energy is relative to bcc Ba, rhombohedral Sb, grey As and N₂ molecules.", "Our list of phases has no other structure of this formula, so none was compared.", "Without spin–orbit coupling, a narrow gap in r²SCAN+rVV10 of a compound of Sb, Te, Hg or Tl can be too wide as well as too narrow."], "structure": {"cell": {"a": 7.94, "b": 8.379, "c": 13.939, "beta": 124.43}, "sites": [["Ba", "4e", 0.1788, 0.0312, 0.2678], ["Ba", "4e", 0.2589, 0.6818, 0.0454], ["Ba", "4e", 0.3707, 0.2134, 0.0492], ["Sb", "4e", 0.2698, 0.0632, 0.7503], ["As", "2a", 0, 0, 0], ["N", "2d", 0.5, 0, 0.5]], "relaxed_in": "r²SCAN+rVV10", "before_relaxation": {"source": "a calculated one from the Alexandria database", "space_group": "P2_1/c", "cell": {"a": 8.038, "b": 8.539, "c": 14.105, "beta": 124.57}, "sites": [["Ba", "4e", 0.1712, 0.0365, 0.2673], ["Ba", "4e", 0.2596, 0.6806, 0.0482], ["Ba", "4e", 0.3748, 0.2108, 0.053], ["Sb", "4e", 0.2714, 0.0678, 0.7499], ["As", "2a", 0, 0, 0], ["N", "2d", 0.5, 0, 0.5]]}}, "values": {"formation_energy_eV_per_atom": -1.148, "energy_above_hull_meV_per_atom": 82, "cohesive_energy_eV_per_atom": 3.83, "band_gap_eV": 0.95, "gap_is_direct": true, "least_direct_gap_eV": 0.95, "density_g_per_cm3": 5.02, "volume_Å3_per_atom": 38.25, "magnetic_order": "none", "formation_energy_with_spin_orbit_eV_per_atom": -1.15, "band_gap_with_spin_orbit_eV": 0.95, "least_direct_gap_with_spin_orbit_eV": 0.95, "dimensions_of_bonding": 3, "is_polar": false, "nearest_neighbours_Å": {"Ba–N": 2.78, "Ba–As": 3.17, "Ba–Sb": 3.48}, "neighbours": {"Ba1": "1 N at 2.78 Å, 1 As at 3.17 Å and 2 Sb at 3.51 and 3.52 Å [BaNAsSb₂, with angles of 88 to 150°]", "Ba2": "1 N at 2.78 Å, 1 As at 3.20 Å, 3 Sb (1 at 3.48, 1 at 3.82 and 1 at 4.00 Å) and 4 Ba at 3.89 to 4.02 Å", "Ba3": "1 N at 2.84 Å, 1 As at 3.17 Å, 3 Sb (1 at 3.51, 1 at 3.81 and 1 at 3.98 Å) and 4 Ba (2 at 3.94, 1 at 4.01 and 1 at 4.02 Å)", "Sb": "8 Ba at 3.48 to 4.00 Å [1 more Ba at 4.59 Å]", "As": "6 Ba (4 at 3.17 and 2 at 3.20 Å) [AsBa₆ octahedron]", "N": "6 Ba (4 at 2.78 and 2 at 2.84 Å) [NBa₆ octahedron]"}, "lowest_mixture_of_other_formulas": [{"formula": "Ba3SbN", "space_group": "P6_3/mmc", "share_of_atoms": 0.5, "formation_energy_eV_per_atom": -1.132, "structure_is_from": "the Materials Project"}, {"formula": "Ba3As2", "space_group": "I-42d", "share_of_atoms": 0.25, "formation_energy_eV_per_atom": -1.353, "structure_is_by_analogy": true}, {"formula": "Ba3Sb2", "space_group": "Pnma", "share_of_atoms": 0.25, "formation_energy_eV_per_atom": -1.299, "structure_is_from": "our own calculations"}], "energy_above_that_mixture_meV_per_atom": 82}, "notes_on_the_results": {"notes": ["No moments survive from a start with parallel spins.", "The band gap is direct, at Γ."], "on_the_method": {"known_error": "On compounds with a large volume per atom in our tests, it missed measured formation enthalpies by 0.06 eV per atom and volumes by 1.7% on average. Its competing phases and elements may have used any of our builds. Put on one zero, their energies agreed within 0.13 meV per atom in nine of ten, but about one magnetic run in fifty ended in another state."}}, "run_times": {"relaxation_and_ground_state": ["The learned potential PET-MAD, first guess at the structure, which DFT may not use (20 atoms): 17 s on 4 vCPUs (AMD EPYC).", "r²SCAN+rVV10 single point, 2 runs (20 atoms): 10 s (24 k-points) and 13 s (18 k-points, spin-polarised) on 16 vCPUs (AMD EPYC).", "r²SCAN+rVV10 relaxation, 2 runs (20 atoms): 16 s (60 k-points, 2 steps) and 23 s (24 k-points, 6 steps) on 16 vCPUs.", "r²SCAN+rVV10 single point with band energies, 2 runs (20 atoms, 36 k-points): 19 s (bands at 20 k-points) and 33 s (bands at 84 k-points) on 16 vCPUs (AMD EPYC).", "r²SCAN+rVV10+SOC single point with band energies (20 atoms, 24 k-points, bands at 12 k-points): 37 s on 16 vCPUs (AMD EPYC).", "Together these used 41 vCPU-minutes."]}}